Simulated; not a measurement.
{"formula": "Ta2Nb4C3S3", "space_group": "C2/c", "property": "plasma frequency and Fermi velocity", "method": {"name": "r²SCAN", "program": "The DFT code and BoltzTraP2 26.3.1", "known_error": "In our tests on 28 metals, its plasma frequencies missed the measured ones by 13% in the median and were mostly too high, most of all in the magnets Fe and FeSn, at 1.7 and 2.6 times the measured."}, "notes": ["BoltzTraP2 interpolated the bands from 3944 irreducible k-points. The sums over the Fermi surface are at 300 K, without spin–orbit coupling. The plasma frequency is Drude's, unscreened. All electrons are taken to have one mean free path λ, which isn't calculated. Correlations that make electrons heavier are left out."], "values": {"plasma_frequency_eV": 4.22, "rms_fermi_velocity_1e5_m_per_s": 4.52, "resistivity_times_mean_free_path_1e-16_ohm_m2": 13.5, "lowest_plasma_frequency_eV": 2.25, "highest_plasma_frequency_eV": 4.97, "resistivity_times_mean_free_path_along_best_axis_1e-16_ohm_m2": 9.98, "resistivity_times_mean_free_path_along_worst_axis_1e-16_ohm_m2": 38.7}, "structure": {"cell": {"a": 9.971, "b": 5.762, "c": 11.976, "beta": 106.03}, "sites": [["Ta", "8f", 0.0572, 0.0876, 0.9075], ["Nb", "8f", 0.1147, 0.426, 0.0946], ["Nb", "8f", 0.2138, 0.4121, 0.4054], ["C", "4c", 0.25, 0.25, 0], ["C", "8f", 0.0798, 0.239, 0.5001], ["S", "4e", 0, 0.5858, 0.25], ["S", "8f", 0.1655, 0.0825, 0.2495]], "relaxed_in": "r²SCAN", "starting_structure": "a calculated one from the Open Quantum Materials Database"}, "ground_state": {"method": "r²SCAN", "program": "dft", "energy_above_hull_meV_per_atom": 62, "magnetic_order": "none"}, "notes_on_the_results": {"notes": ["The plasma frequency is 4.97 eV along a, 4.85 along b and 2.25 normal to the ab plane, with a root mean square of 4.22. On their own k-mesh, these sums have 0.46 states per eV and atom at the Fermi level.", "The resistivity times λ is 9.98 × 10⁻¹⁶ Ω m² along a, 10.3 along b and 38.7 normal to the ab plane, with a harmonic mean of 13.5."]}, "run_times": {"this_property": ["r²SCAN single point with band energies, 14 runs (24 atoms, 144 k-points): from 32 s (bands at 72 k-points) to 2.4 min (bands at 789 k-points) on 16 vCPUs (Intel Xeon), summing to 22 min.", "BoltzTraP2, band interpolation and Boltzmann transport, 4 runs (24 atoms, 14 bands): from 4 s (72 irreducible k-points) to 11 s (1,392 irreducible k-points) on 4 vCPUs (AMD EPYC), summing to 25 s.", "BoltzTraP2, band interpolation and Boltzmann transport (24 atoms, 14 bands, 3,944 irreducible k-points): 41 s on 32 vCPUs (Intel Xeon).", "Together these used 6.3 vCPU-hours."]}}